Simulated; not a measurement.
{"formula": "CaIrSn", "space_group": "P4/nmm", "property": "relaxed structure and formation energy", "method": {"name": "r²SCAN", "program": "our DFT code", "known_error": "On alloys and other crystals with few anions or none in our tests, it missed measured formation enthalpies by 0.05 eV per atom and volumes by 1.5% on average. Its competing phases and elements may have used any of our builds. Put on one zero, their energies agreed within 0.13 meV per atom in nine of ten, but about one magnetic run in fifty ended in another state."}, "notes": ["A learned potential took the relaxation's first steps, and DFT finished it. No distortion of lower symmetry was looked for, except any that an order of spins or orbitals brings, so the crystal may be unstable against one.", "The values with spin–orbit coupling rest on a further run, with no atom moved. All the others leave it out. In our tests on six compounds, our DFT code and VASP differed by 0.01 eV per atom on average in the coupling's effect on the formation energy.", "The hull is built from a list of measured and predicted phases of these elements, in the same method. Most of those were relaxed by a learned potential and then loosely by DFT, which in a few left the potential's cell as it was.", "In our tests the cohesive energies of 22 transition metals missed by 0.4 eV per atom on average, and a compound carries its elements' errors in proportion.", "The states at the Fermi level are averaged over about 0.1 eV.", "The formation energy is relative to fcc Ca, fcc Ir and grey Sn.", "r²SCAN puts grey tin, the reference for Sn, about 0.1 eV per atom too far below white tin, the metal (against the real difference in Mehl et al., arXiv:2010.07168). So a metal's formation energy can be about 0.1 eV too high for each Sn atom, as our fit to measured intermetallics also finds, with a wide scatter. That changes its energy above the hull only where elemental Sn is a competing phase."], "caution": "Some of these results are doubtful; see the notes after them.", "values": {"formation_energy_eV_per_atom": -0.614, "energy_above_hull_meV_per_atom": 27, "cohesive_energy_eV_per_atom": 4.77, "band_gap_eV": 0.0, "states_at_fermi_level_per_eV_per_atom": 0.46, "unenhanced_sommerfeld_coefficient_mJ_per_K2_per_mol_of_atoms": 1.08, "density_g_per_cm3": 8.41, "volume_Å3_per_atom": 23.11, "magnetic_order": "none", "formation_energy_with_spin_orbit_eV_per_atom": -0.597, "band_gap_with_spin_orbit_eV": 0.0, "states_at_fermi_level_with_spin_orbit_per_eV_per_atom": 0.48, "dimensions_of_bonding": 3, "is_polar": false, "nearest_neighbours_Å": {"Ir–Sn": 2.69, "Ca–Ir": 3.1}, "neighbours": {"Ca": "4 Ir at 3.10 Å and 5 Sn (4 at 3.19 and 1 at 3.40 Å) [1 more Sn at 3.70 Å]", "Ir": "4 Sn at 2.69 Å, 4 Ca at 3.10 Å and 4 Ir at 3.13 Å", "Sn": "4 Ir at 2.69 Å and 5 Ca (4 at 3.19 and 1 at 3.40 Å) [1 more Ca at 3.70 Å]"}, "lowest_mixture_of_other_formulas": [{"formula": "Ca2Ir2Sn", "space_group": "C2/c", "share_of_atoms": 0.556, "formation_energy_eV_per_atom": -0.651, "structure_is_by_analogy": true}, {"formula": "CaIrSn2", "space_group": "Cmcm", "share_of_atoms": 0.444, "formation_energy_eV_per_atom": -0.629, "structure_is_from": "the Materials Project"}], "energy_above_that_mixture_meV_per_atom": 27}, "structure": {"origin_choice": 2, "cell": {"a": 4.421, "c": 7.093}, "sites": [["Ca", "2c", 0.25, 0.25, 0.306], ["Ir", "2a", 0.75, 0.25, 0], ["Sn", "2c", 0.25, 0.25, 0.7849]], "relaxed_in": "r²SCAN", "before_relaxation": {"source": "a calculated one from the Alexandria database", "space_group": "P4/nmm", "origin_choice": 2, "cell": {"a": 4.445, "c": 7.11}, "sites": [["Ca", "2c", 0.25, 0.25, 0.3067], ["Ir", "2a", 0.75, 0.25, 0], ["Sn", "2c", 0.25, 0.25, 0.7817]]}}, "notes_on_the_results": {"notes": ["Another structure of this formula, one from OQMD in space group Pnma, lies 26 meV per atom below the crystal. That structure has a formation energy of −0.640 eV per atom and 21.7 Å³ per atom, and is listed with 12 atoms in its primitive cell. On its own mesh of k-points, that structure's gap is zero in r²SCAN.", "No lower state came from starting with parallel or opposed spins."]}, "run_times": {"relaxation_and_ground_state": ["The learned potential PET-MAD, first guess at the structure, which DFT may not use (6 atoms): 10 s on 4 vCPUs (AMD EPYC).", "Our DFT code, r²SCAN single point, 11 runs: from 6 s (6 atoms, 256 k-points, light settings) to 35 s (12 atoms, 128 k-points, spin-polarised, light settings) on 4 vCPUs (Intel Xeon), summing to 3.2 min.", "Our DFT code, r²SCAN single point (12 atoms, 108 k-points, spin-polarised, light settings): 17 s on 16 vCPUs (Intel Xeon).", "Our DFT code, r²SCAN relaxation (6 atoms, 294 k-points, 5 steps): 16 s on 4 vCPUs (Intel Xeon).", "Our DFT code, r²SCAN single point with band energies (6 atoms, 384 k-points, bands at 165 k-points): 31 s on 4 vCPUs (Intel Xeon).", "Our DFT code, r²SCAN single point with density of states (6 atoms, 128 k-points, 1,024-point k-mesh for the density of states): 23 s on 4 vCPUs (Intel Xeon).", "Our DFT code, r²SCAN+SOC single point with density of states (6 atoms, 128 k-points, 1,024-point k-mesh for the density of states): 18 s on 16 vCPUs (Intel Xeon).", "Together these used 28 vCPU-minutes."]}}